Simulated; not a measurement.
{"formula": "Zr3AuZn2", "space_group": "P4/mmm", "property": "Bader charges", "method": {"name": "r²SCAN, with Bader's analysis of the density", "program": "our DFT code", "known_error": "In our tests on over 100 crystals, our DFT code's and VASP's mean charges of an element differed by 0.01 e in the median, and by about 0.3 e at most, in perchlorates, where our DFT code's match a calculation with all the electrons."}, "notes": ["Sites are numbered by element in the order of the structure's list, and are given only where an element's atoms differ by 0.05 e or more.", "A Bader charge is not an oxidation state: in a salt it's usually smaller, and in an alloy it also counts how the atoms share the space.", "Our own script averages the atoms' charges, and gives any maximum of the density on a bond between two like atoms of a non-metal or metalloid to those atoms.", "Electrons between the atoms, as in an electride, count as an atom's unless the density has a maximum there.", "The values leave out spin–orbit coupling."], "structure": {"cell": {"a": 3.323, "c": 10.256}, "sites": [["Zr", "1a", 0, 0, 0], ["Zr", "2g", 0, 0, 0.3245], ["Au", "1d", 0.5, 0.5, 0.5], ["Zn", "2h", 0.5, 0.5, 0.1615]], "relaxed_in": "r²SCAN", "starting_structure": "a calculated one from the Alexandria database"}, "values": {"mean_charges_e": {"Zr": 1.23, "Au": -1.52, "Zn": -1.08}, "charges_of_unlike_sites_e": {"Zr1": 1.09, "Zr2": 1.3}, "mean_basin_volumes_Å3": {"Zr": 16.3, "Au": 24.9, "Zn": 19.7}}, "ground_state": {"method": "r²SCAN", "program": "our DFT code", "energy_above_hull_meV_per_atom": 48, "magnetic_order": "none"}, "run_times": {"this_property": ["Our DFT code, r²SCAN single point with Bader charges (6 atoms, 768 k-points): 16 s on 4 vCPUs (AMD EPYC)."]}}